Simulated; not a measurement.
{"formula": "Mg3AuSn", "space_group": "Pmma", "property": "plasma frequency and Fermi velocity", "method": {"name": "r²SCAN", "program": "The DFT code and BoltzTraP2 26.3.1", "known_error": "In our tests on 28 metals, its plasma frequencies missed the measured ones by 13% in the median and were mostly too high, most of all in the magnets Fe and FeSn, at 1.7 and 2.6 times the measured."}, "notes": ["BoltzTraP2 interpolated the bands from 7890 irreducible k-points. The sums over the Fermi surface are at 300 K, without spin–orbit coupling. The plasma frequency is Drude's, unscreened. All electrons are taken to have one mean free path λ, which isn't calculated. Correlations that make electrons heavier are left out."], "structure": {"cell": {"a": 8.924, "b": 3.131, "c": 7.734}, "sites": [["Mg", "2e", 0.25, 0, 0.0703], ["Mg", "4i", 0.0445, 0, 0.7067], ["Au", "2b", 0, 0.5, 0], ["Sn", "2f", 0.25, 0.5, 0.4517]], "relaxed_in": "r²SCAN", "starting_structure": "a calculated one from the Alexandria database"}, "values": {"plasma_frequency_eV": 6.75, "rms_fermi_velocity_1e5_m_per_s": 10.7, "resistivity_times_mean_free_path_1e-16_ohm_m2": 12.2, "lowest_plasma_frequency_eV": 5.15, "highest_plasma_frequency_eV": 8.69, "resistivity_times_mean_free_path_along_best_axis_1e-16_ohm_m2": 8.05, "resistivity_times_mean_free_path_along_worst_axis_1e-16_ohm_m2": 18.9}, "ground_state": {"method": "r²SCAN", "program": "dft", "energy_above_hull_meV_per_atom": 109, "magnetic_order": "none"}, "notes_on_the_results": {"notes": ["The plasma frequency is 8.69 eV along b, 5.89 along a and 5.15 along c, with a root mean square of 6.75. On their own k-mesh, these sums have 0.33 states per eV and atom at the Fermi level.", "The resistivity times λ is 8.05 × 10⁻¹⁶ Ω m² along b, 14.6 along a and 18.9 along c, with a harmonic mean of 12.2."]}, "run_times": {"this_property": ["r²SCAN single point with band energies, 16 runs (10 atoms, 216 k-points): from 10 s (bands at 75 k-points) to 35 s (bands at 1,578 k-points) on 16 vCPUs (AMD EPYC), summing to 5.5 min.", "BoltzTraP2, band interpolation and Boltzmann transport, 5 runs (10 atoms): from 9 s (5 bands, 75 irreducible k-points) to 55 s (6 bands, 2,907 irreducible k-points) on 4 vCPUs (AMD EPYC), summing to 1.8 min.", "BoltzTraP2, band interpolation and Boltzmann transport (10 atoms, 6 bands, 7,890 irreducible k-points): 4.0 min on 32 vCPUs (AMD EPYC).", "Together these used 3.7 vCPU-hours."]}}